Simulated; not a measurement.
{"formula": "LaMg3Bi3", "space_group": "R-3", "property": "band gap under pressure", "method": {"name": "r²SCAN+rVV10, from cells of slightly less and more volume with the shape and atoms relaxed, at 0 K", "program": "dft", "known_error": "In our tests of r²SCAN on nine mostly stiff crystals without moments, the gap's dE/d ln V was on average 1.0 eV from the measured one and its dE/dP 7 meV per GPa, though a soft crystal's error per GPa can be many times that."}, "notes": ["The slopes leave out spin–orbit coupling, which can change them.", "The remaining notes are on the crystal's structure and ground state.", "Without spin–orbit coupling, the gap in r²SCAN+rVV10 of a compound of Pb, Bi or Po can be far wider than the real one, as it is in PbTe and Bi₂Te₃.", "With spin–orbit coupling a gap in r²SCAN+rVV10 is usually too narrow, so it needn't be nearer the real one than the gap without."], "caution": "Some of these results are doubtful; see the notes after them.", "structure": {"cell": {"a": 8.25, "c": 22.95}, "sites": [["La", "6c", 0, 0, 0.1663], ["Mg", "18f", 0.0022, 0.3343, 0.6235], ["Bi", "18f", 0.0014, 0.3319, 0.42]], "relaxed_in": "r²SCAN+rVV10", "starting_structure": "a guess, made by putting other elements into another crystal's structure, and relaxing or resizing it with learned potentials"}, "values": {"gap_slope_with_pressure_meV_per_GPa": -11.9, "gap_slope_with_log_volume_eV": 0.44, "least_direct_gap_slope_with_log_volume_eV": null, "hydrostatic_bulk_modulus_GPa": 36.8}, "ground_state": {"method": "r²SCAN+rVV10", "program": "dft", "energy_above_hull_meV_per_atom": 0, "band_gap_eV": 1.0, "band_gap_with_spin_orbit_eV": 0.52, "magnetic_order": "none"}, "notes_on_the_results": {"notes": ["With 2% less and more volume (steps of 0.02 in ln V), and the shape and atoms relaxed, the pressure changes by +0.76 and −0.72 GPa, which is a bulk modulus of 36.8 GPa. Each 1% of volume changes a by 0.32% and c by 0.36%.", "The r²SCAN+rVV10 gap changes by −9 meV when squeezed and by +9 meV when stretched, so dE/d ln V is 0.44 eV and dE/dP is −11.9 meV per GPa.", "The least direct gap changes by +32 meV when squeezed and by −66 meV when stretched. Those make no single slope. The squeezed side alone gives a dE/d ln V of −1.60 eV and the stretched side −3.30, and neither counts as a result.", "A slope of under 1 eV in the volume is within the method's error, so even its sign is unsure."]}, "run_times": {"this_property": ["r²SCAN+rVV10 relaxation in a fixed cell, 5 runs (14 atoms, 98 k-points): from 9 s (1 step) to 20 s (4 steps) on 16 vCPUs (AMD EPYC), summing to 70 s.", "r²SCAN+rVV10 single point with band energies, 3 runs (14 atoms, 25 k-points, bands at 32 k-points): 8 to 9 s each on 16 vCPUs (AMD EPYC), summing to 26 s.", "Together these used 26 vCPU-minutes."]}}